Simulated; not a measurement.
{"formula": "Ra2AmSbO6", "space_group": "R-3m", "property": "Bader charges", "method": {"name": "r²SCAN, with Bader's analysis of the density", "program": "our DFT code", "known_error": "In our tests on over 100 crystals, our DFT code's and VASP's mean charges of an element differed by 0.01 e in the median, and by about 0.3 e at most, in perchlorates, where our DFT code's match a calculation with all the electrons."}, "notes": ["A Bader charge is not an oxidation state: in a salt it's usually smaller, and in an alloy it also counts how the atoms share the space.", "Our own script averages the atoms' charges, and gives any maximum of the density on a bond between two like atoms of a non-metal or metalloid to those atoms.", "The values leave out spin–orbit coupling.", "The remaining notes are on the crystal's structure and ground state.", "Nearly all the compounds of Am and Ra from which the hull is built are copies of like elements' compounds, so a missing competing phase is likelier than usual.", "A partly filled 5f shell has several states in r²SCAN, and a calculation can end in one that is up to 0.1 eV per atom above the lowest, with another gap and another ranking of the magnetic orders. In our tests against measurement, r²SCAN bound trivalent americium too weakly, by about 0.8 eV for each Am atom, and tetravalent by 0.4. So it can make americium divalent where it really isn't.", "The ground state's moments on americium are the spins alone, without the orbital moments that spin–orbit coupling brings. In trivalent americium, the usual kind, the orbital moment cancels the spin, so americium may really have no moment.", "r²SCAN puts the filled 5f levels of americium too high and the empty ones too low, so the real gap may be much wider than r²SCAN's, as it was by 1.5 to 2 eV in our tests of three dioxides.", "The ground state's two gaps alone don't show whether spin–orbit coupling has inverted the bands.", "With spin–orbit coupling a gap in r²SCAN is usually too narrow, unless the bands are inverted, so it needn't be nearer the real one than the gap without.", "r²SCAN can choose the wrong magnetic order, or give one to a crystal that really has none."], "caution": "The crystal's structure or ground state is in some doubt; see the notes after the results.", "values": {"mean_charges_e": {"Ra": 1.62, "Am": 2.05, "Sb": 3.0, "O": -1.38}, "mean_basin_volumes_Å3": {"Ra": 26.1, "Am": 16.7, "Sb": 9.0, "O": 14.0}}, "structure": {"cell": {"a": 6.132, "c": 14.922}, "sites": [["Ra", "6c", 0, 0, 0.2503], ["Am", "3a", 0, 0, 0], ["Sb", "3b", 0, 0, 0.5], ["O", "18h", 0.1543, 0.8457, 0.5775]], "relaxed_in": "r²SCAN", "starting_structure": "a guess, made by putting other elements into another crystal's structure, with its cell estimated from like compounds, by learned potentials and a fit to DFT's volumes"}, "ground_state": {"method": "r²SCAN", "program": "our DFT code", "energy_above_hull_meV_per_atom": 0, "magnetic_order": "ferromagnetic", "kind_of_order_is_decided_in_this_method": false}, "notes_on_the_results": {"notes": ["The remaining notes are on the crystal's structure and ground state.", "The crystal's structure is within 0.1 Å of space group Fm-3m.", "The crystal's relaxation began in space group R-3 with 10 atoms in the primitive cell, and ended within 0.03 Å of the higher symmetry of space group R-3m.", "The magnetic order is undecided, since the lowest states are too close to rank with confidence.", "The gap depends on the order: in r²SCAN and on the same k-points, another state, with opposed spins and no net moment, has a gap that is 0.23 eV wider."]}, "run_times": {"this_property": ["Our DFT code, r²SCAN single point with Bader charges (10 atoms, 8×8×8 k-mesh, spin-polarised): 43 s on 16 vCPUs (Intel Xeon)."]}}